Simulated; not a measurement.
{"formula": "Bi3SbAs4", "space_group": "Pm-3m", "property": "plasma frequency and Fermi velocity", "method": {"name": "r²SCAN+rVV10", "program": "The DFT code and BoltzTraP2 26.3.1", "known_error": "In our tests on 28 metals, its plasma frequencies missed the measured ones by 13% in the median and were mostly too high, most of all in the magnets Fe and FeSn, at 1.7 and 2.6 times the measured."}, "notes": ["BoltzTraP2 interpolated the bands from 4900 irreducible k-points. The sums over the Fermi surface are at 300 K, without spin–orbit coupling. The plasma frequency is Drude's, unscreened. All electrons are taken to have one mean free path λ, which isn't calculated. Correlations that make electrons heavier are left out."], "structure": {"cell": {"a": 5.92}, "sites": [["Bi", "3c", 0, 0.5, 0.5], ["Sb", "1a", 0, 0, 0], ["As", "1b", 0.5, 0.5, 0.5], ["As", "3d", 0.5, 0, 0]], "relaxed_in": "r²SCAN+rVV10", "starting_structure": "a calculated one from the Alexandria database"}, "values": {"plasma_frequency_eV": 2.58, "rms_fermi_velocity_1e5_m_per_s": 7.65, "resistivity_times_mean_free_path_1e-16_ohm_m2": 63.4}, "ground_state": {"method": "r²SCAN+rVV10", "program": "dft", "energy_above_hull_meV_per_atom": 65, "magnetic_order": "none"}, "notes_on_the_results": {"notes": ["On their own k-mesh, these sums have 0.11 states per eV and atom at the Fermi level."]}, "run_times": {"this_property": ["r²SCAN+rVV10 single point with band energies, 2 runs (8 atoms, 256 k-points): 13 s (bands at 28 k-points) and 16 s (bands at 56 k-points) on 4 vCPUs (AMD EPYC).", "r²SCAN+rVV10 single point with band energies, 14 runs (8 atoms, 256 k-points): from 8 s (bands at 110 k-points) to 37 s (bands at 1,633 k-points) on 16 vCPUs (AMD EPYC), summing to 4.7 min.", "BoltzTraP2, band interpolation and Boltzmann transport, 6 runs (8 atoms): from 11 s (12 bands, 28 irreducible k-points) to 73 s (13 bands, 1,785 irreducible k-points) on 4 vCPUs (AMD EPYC), summing to 2.9 min.", "BoltzTraP2, band interpolation and Boltzmann transport (8 atoms, 13 bands, 4,900 irreducible k-points): 4.9 min on 32 vCPUs (AMD EPYC).", "Together these used 4.1 vCPU-hours."]}}